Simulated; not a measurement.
{"reaction": "SiHMe(OEt)2 → SiHMe(OH)(OEt) + C2H4", "what": "Loss of an alkene from OEt in diethoxy(methyl)silane (DEMS), in the gas", "ligands": {"Me": "methyl", "OEt": "ethoxo", "OH": "hydroxo"}, "about": "Each species is calculated as one uncharged molecule in vacuum, in its lowest form found, whatever its form in a real solid, liquid or vapour. Molecules are chosen to fill series, and some have never been made.", "method": {"program": "The DFT code, in Gaussian basis sets, with all electrons and scalar relativity (X2C).", "structures": "Shapes, conformers and spins were searched with the learned potential OrbMol-v2. The lowest few of each spin were then relaxed in PBE0-D3(BJ), which also gave the harmonic vibrations. That used x2c-TZVPPall on C and H, and the energies' basis on other atoms.", "energies": "Single points on those structures, each with a search for lower electronic states, in x2c-TZVPPall (quadruple zeta from K on) with added diffuse functions, and with no counterpoise correction. Open shells are unrestricted, and so is a singlet where that lowers it. Each species has the spin that is lowest in ωB97M-V, which is the main method. ωB97M(2) is a double hybrid.", "CCSD(T)": "On restricted Hartree–Fock orbitals, in x2c-TZVPPall, plus MP2's change on going to x2c-QZVPPall with added diffuse functions. Hf to Hg instead have cc-pwCVTZ-PP and cc-pwCVQZ-PP, with core potentials. The valence is correlated, with any shells just under it, and the rest is frozen. It isn't extrapolated to a complete basis.", "thermal_terms": "An ideal gas at 1 bar, of rigid rotors with PBE0-D3(BJ)'s unscaled harmonic vibrations. The entropy of modes under about 100 cm⁻¹ is damped by Grimme's formula. Only one conformer counts, so entropies and free energies of floppy molecules are rough. All the methods share these terms, and the spin–orbit shift.", "charges_and_bond_orders": "Intrinsic charges and spin populations come from the DFT code's own form of intrinsic atomic orbitals, and bond orders are Wiberg–Mayer indices in similar orbitals.", "spin_orbit_coupling": "Only degenerate radicals' first-order lowering is counted, from their PBE0 orbitals, or for a free atom from the DFT code's built-in PBE atom."}, "check_against_measurements": "This kind of step is unchecked, as the check had no such case. On 16 measured enthalpies of reductive elimination (of H2, CH4, SiH4 or a halogen, mostly from groups 13 and 14), ωB97M-V is off by a mean of 11 kJ/mol (3.7%), and passes the marks that were set beforehand.", "check_of_the_search": "Of 139 random reactions that were searched again, with 2.5 times the effort and other random starts, 0 of 263 species and 2 of 32 saddles came out over 4 kJ/mol lower. The largest fall in a barrier was 41 kJ/mol (13%). The reaction enthalpies moved by a mean of 0.1 kJ/mol (0.04%). That leaves out 1 whose repeat hadn't ended.", "products_less_reactants": {"enthalpy_at_298_K_kJ_per_mol": {"ωB97M-V": 57.0, "PBE0-D3(BJ)": 68.8, "r²SCAN-D4": 62.0, "ωB97M(2)": 57.5, "CCSD(T)": 51.8}, "agreement": "The 5 values agree on its sign. They span 17 kJ/mol, or 30% of ωB97M-V's.", "its_parts_kJ_per_mol": {"ωB97M-V electronic energy": 69.4, "spin–orbit shift": 0.0, "PBE0-D3(BJ) zero-point energy": -15.8, "heating to 298 K": 3.4}, "PBE0-D3(BJ)_entropy_at_298_K_J_per_mol_K": 162, "ωB97M-V_Gibbs_energy_at_1_bar_kJ_per_mol": {"298 K": 9, "500 K": -26, "700 K": -60}, "D3(BJ)_dispersion's_part_of_PBE0's_value_kJ_per_mol": 11.3}, "barrier": {"path": "One step, in the reactant's spin, in which a hydrogen moves from the alkyl group's second carbon to the ligand's donor atom, whose bond to that group breaks. No other mechanism was searched, and one may be faster.", "search": "It's the lowest found in 40 tries with the learned potential OrbMol-v2, refined in PBE0-D3(BJ). Only the potential's own saddle, which lies close by, was followed downhill to both sides.", "check_against_measurements": "This kind of step is unchecked, as the check had no such case. A check on 9 measured activation energies (of β-hydride elimination from alkyls of B, Al and Ga, and of the decay of SiH4, Si2H6 and GeH4) missed its marks, as only 5 gave a saddle in PBE0. With ωB97M-V added for such saddles, 9 of the same cases give one, and ωB97M-V is off by a mean of 10 kJ/mol (6.3%), and most on Si2H6, whose saddle lies under its products. Its changes between like molecules are 83% off, and too few are clear for a verdict.", "from_the_separate_reactants_to_the_saddle_without_tunnelling": {"enthalpy_at_298_K_kJ_per_mol": {"ωB97M-V": 262.3, "PBE0-D3(BJ)": 258.0, "r²SCAN-D4": 242.9, "ωB97M(2)": 263.6, "CCSD(T)": 266.1}, "agreement": "The 5 values agree on its sign. They span 23 kJ/mol, or 9% of ωB97M-V's.", "its_parts_kJ_per_mol": {"ωB97M-V electronic energy": 284.1, "spin–orbit shift": 0.0, "PBE0-D3(BJ) zero-point energy": -22.3, "heating to 298 K": 0.5}, "PBE0-D3(BJ)_entropy_at_298_K_J_per_mol_K": 2, "ωB97M-V_Gibbs_energy_at_1_bar_kJ_per_mol": {"298 K": 262, "500 K": 262, "700 K": 261}, "D3(BJ)_dispersion's_part_of_PBE0's_value_kJ_per_mol": 0.4}, "saddle_in_PBE0-D3(BJ)": {"imaginary_wavenumber_cm⁻¹": 1893, "breaking": [{"bond": "C–H", "length_Å": 1.346, "order": 0.43}, {"bond": "O–C", "length_Å": 1.967, "order": 0.42}], "forming": [{"bond": "O–H", "length_Å": 1.319, "order": 0.33}], "moving_hydrogen's_intrinsic_charge_e": 0.34, "centre's_intrinsic_charge_e": 1.38, "atoms_Å": "Si 0.000 0.000 0.000; H -1.140 0.148 -0.950; C 0.717 1.631 0.514; H -0.043 2.263 0.976; H 1.521 1.485 1.239; H 1.129 2.158 -0.348; C -2.098 -1.984 2.700; C -1.387 -1.844 1.377; O -0.588 -0.680 1.387; H -1.377 -2.043 3.517; H -2.746 -1.125 2.878; H -2.710 -2.889 2.712; H -0.760 -2.726 1.192; H -2.118 -1.795 0.558; C 1.997 -3.231 -0.343; C 2.426 -2.054 0.281; O 1.129 -0.954 -0.705; H 2.593 -3.640 -1.150; H 1.203 -2.264 -0.838; H 1.398 -3.932 0.225; H 3.277 -1.496 -0.085; H 2.079 -1.790 1.272"}}, "rates": {"method": "Transition-state theory for this one path, with no tunnelling or recrossing. It's capped where the step or its reverse would outrun the collisions of hard spheres 5 Å across. It's the forward rate alone, in the high-pressure limit, so a small molecule at a reactor's pressure can be far slower, and a surface far faster. The rates aren't checked against measurements, and an error of 10 kJ/mol changes one 8-fold at 300 °C. The methods share their entropies, whose error can be tenfold too, and isn't in the spread.", "200 °C": {"log10_of_the_rate_per_s": {"ωB97M-V": -15.9, "PBE0-D3(BJ)": -15.4, "r²SCAN-D4": -13.7, "ωB97M(2)": -16.0, "CCSD(T)": -16.3}, "spread_across_methods_in_powers_of_ten": 2.6, "in_ωB97M-V": {"set_by": "the saddle", "ΔH_kJ_per_mol": 263, "log10_of_the_prefactor_of_exp(−ΔH/RT)_per_s": 13.2}}, "300 °C": {"log10_of_the_rate_per_s": {"ωB97M-V": -10.8, "PBE0-D3(BJ)": -10.4, "r²SCAN-D4": -9.0, "ωB97M(2)": -10.9, "CCSD(T)": -11.1}, "spread_across_methods_in_powers_of_ten": 2.1, "in_ωB97M-V": {"set_by": "the saddle", "ΔH_kJ_per_mol": 264, "log10_of_the_prefactor_of_exp(−ΔH/RT)_per_s": 13.3}}, "400 °C": {"log10_of_the_rate_per_s": {"ωB97M-V": -7.1, "PBE0-D3(BJ)": -6.8, "r²SCAN-D4": -5.6, "ωB97M(2)": -7.2, "CCSD(T)": -7.4}, "spread_across_methods_in_powers_of_ten": 1.8, "in_ωB97M-V": {"set_by": "the saddle", "ΔH_kJ_per_mol": 264, "log10_of_the_prefactor_of_exp(−ΔH/RT)_per_s": 13.4}}}, "species": [{"species": "SiHMe(OEt)2", "name": "diethoxy(methyl)silane (DEMS)", "formula": "C5H14O2Si", "spin": "singlet", "starts_relaxed": {"by the learned potential": 32, "by DFT, until clearly higher": 3}, "in_PBE0-D3(BJ)": {"bonds_to_the_centre": [{"ligand": "H", "count": 1, "distances_Å": {"Si–H": 1.483}, "bond_order": 0.88, "relaxed_force_constant_N_per_m": 283, "ligand's_intrinsic_charge_e": -0.18}, {"ligand": "Me", "count": 1, "distances_Å": {"Si–C": 1.854}, "bond_order": 0.87, "relaxed_force_constant_N_per_m": 303, "ligand's_intrinsic_charge_e": -0.3}, {"ligand": "OEt", "count": 2, "distances_Å": {"Si–O": 1.643}, "bond_order": 0.77, "relaxed_force_constant_N_per_m": 458, "ligand's_intrinsic_charge_e": -0.46}], "angles_degrees": {"C–Si–H": [113], "C–Si–O": [106, 113], "H–Si–O": [103, 110], "O–Si–O": [112]}, "centre's_charge_e": {"intrinsic": 1.4, "Bader": 3.04}, "dipole_moment_D": 1.0, "highest_filled_level_eV": -7.96, "orbital_gap_eV": 7.8, "zero_point_energy_kJ_per_mol": 493.8, "entropy_at_298_K_J_per_mol_K": 449, "strongest_harmonic_infrared_bands_[cm⁻¹,km/mol]": [[887, 146], [898, 170], [1147, 297], [1159, 141], [2222, 143]], "atoms_Å": "Si 0.000 0.000 0.000; H 0.789 1.248 0.144; C -1.074 -0.366 1.466; H -1.750 0.471 1.650; H -1.687 -1.254 1.299; H -0.472 -0.524 2.362; C -1.792 0.534 -3.500; C -0.605 0.524 -2.570; O -1.027 0.142 -1.274; H -2.551 1.233 -3.147; H -1.486 0.833 -4.505; H -2.243 -0.458 -3.557; H -0.143 1.518 -2.530; H 0.157 -0.174 -2.935; C 0.502 -3.017 -1.652; C 0.914 -2.543 -0.276; O 1.145 -1.149 -0.242; H 0.388 -4.103 -1.660; H 1.259 -2.746 -2.390; H -0.448 -2.570 -1.950; H 1.846 -3.027 0.027; H 0.153 -2.823 0.463"}}, {"species": "SiHMe(OH)(OEt)", "name": "ethoxy(hydroxy)(methyl)silane", "formula": "C3H10O2Si", "spin": "singlet", "starts_relaxed": {"by the learned potential": 32, "by DFT, until clearly higher": 3}, "in_PBE0-D3(BJ)": {"bonds_to_the_centre": [{"ligand": "H", "count": 1, "distances_Å": {"Si–H": 1.484}, "bond_order": 0.87, "relaxed_force_constant_N_per_m": 283, "ligand's_intrinsic_charge_e": -0.18}, {"ligand": "Me", "count": 1, "distances_Å": {"Si–C": 1.852}, "bond_order": 0.87, "relaxed_force_constant_N_per_m": 306, "ligand's_intrinsic_charge_e": -0.3}, {"ligand": "OH", "count": 1, "distances_Å": {"Si–O": 1.648}, "bond_order": 0.79, "relaxed_force_constant_N_per_m": 456, "ligand's_intrinsic_charge_e": -0.47}, {"ligand": "OEt", "count": 1, "distances_Å": {"Si–O": 1.64}, "bond_order": 0.78, "relaxed_force_constant_N_per_m": 467, "ligand's_intrinsic_charge_e": -0.46}], "angles_degrees": {"C–Si–H": [114], "C–Si–O": [106, 113], "H–Si–O": [103, 110], "O–Si–O": [112]}, "centre's_charge_e": {"intrinsic": 1.41, "Bader": 3.04}, "dipole_moment_D": 1.05, "highest_filled_level_eV": -8.11, "orbital_gap_eV": 7.86, "zero_point_energy_kJ_per_mol": 343.9, "entropy_at_298_K_J_per_mol_K": 391, "strongest_harmonic_infrared_bands_[cm⁻¹,km/mol]": [[894, 252], [922, 170], [985, 120], [1150, 305], [2223, 130]], "atoms_Å": "Si 0.000 0.000 0.000; H -1.460 -0.265 -0.010; C 0.428 1.791 -0.195; H 0.052 2.173 -1.146; H -0.009 2.384 0.611; H 1.510 1.938 -0.181; O 0.482 -0.610 1.453; H 1.393 -0.478 1.711; C 1.070 -2.472 -2.899; C 0.520 -2.148 -1.533; O 0.708 -0.771 -1.262; H 0.941 -3.534 -3.119; H 2.134 -2.236 -2.948; H 0.556 -1.893 -3.667; H 1.025 -2.746 -0.766; H -0.549 -2.395 -1.485"}}, {"species": "C2H4", "name": "ethylene", "formula": "C2H4", "smiles": "C=C", "spin": "singlet"}], "run_times": ["search over shapes, conformers and spins, with the learned potential OrbMol-v2, 3 runs (6 to 22 atoms): 14 to 78 s each on 4 vCPUs (AMD EPYC).", "PBE0-D3(BJ) relaxations and vibrations, in the DFT code, 2 runs (16 to 22 atoms): 62 to 119 s each on 8 vCPUs (AMD EPYC).", "single points in four functionals, with PBE0's charges and bond orders, in the DFT code, 3 runs (16 to 22 atoms): 53 to 88 s each on 8 vCPUs (AMD EPYC).", "PBE0-D3(BJ) relaxations and vibrations, in the DFT code (6 atoms): 10 s on 4 vCPUs (AMD EPYC).", "single points in four functionals, with PBE0's charges and bond orders, in the DFT code (6 atoms): 17 s on 4 vCPUs (AMD EPYC).", "CCSD(T) in a triple-zeta basis, and MP2 in a quadruple-zeta one, in the DFT code, 2 runs (22 atoms): 186 to 255 s each on 32 vCPUs (AMD EPYC).", "CCSD(T) in a triple-zeta basis, and MP2 in a quadruple-zeta one, in the DFT code (16 atoms): 63 s on 16 vCPUs (AMD EPYC).", "CCSD(T) in a triple-zeta basis, and MP2 in a quadruple-zeta one, in the DFT code (6 atoms): 5 s on 4 vCPUs (AMD EPYC).", "search for the saddle point, with the learned potential OrbMol-v2 (22 atoms): 463 s on 4 vCPUs (AMD EPYC).", "PBE0-D3(BJ) saddle search and vibrations, in the DFT code (22 atoms): 92 s on 8 vCPUs (AMD EPYC)."]}